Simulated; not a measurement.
{"series": "CO*, on the clean faces of conductors", "what_changes": "the face", "about": "These values are gathered from the members' own records, and the series may have further members that aren't given here. A pair of members is compared in the methods that have both. The methods disagree on it if two put it in opposite orders, each by more than any stated margin, and it's otherwise too close to tell if one is within that margin. Signs are counted likewise. A percentage is null where the mean size is within the margin. Agreement between methods doesn't show that they're right.", "quantities": [{"quantity": "the energy of CO(g) → CO*, in eV", "methods_and_checks": ["Plane-wave PAW DFT. rev-vdW-DF2 made the structures and vibrations, from starts that learned potentials proposed, and r²SCAN+rVV10, optB88-vdW and RPBE are single points on those structures. optB88-vdW is close kin to rev-vdW-DF2, so their agreement shows little, and RPBE has no dispersion, so it binds large fragments too weakly. A star marks what is adsorbed. Each fragment is alone in its cell on a clean face, where a film that grows is crowded and rough. Energies are electronic, with no zero-point energy unless they say so. Against 9 binding energies of H, O and small molecules on Ru, Rh and Ir, derived from measurements, the mean absolute error was 0.33 eV (29% of the mean size) in rev-vdW-DF2, 0.49 (43%) in r²SCAN+rVV10, 0.33 (29%) in optB88-vdW and 0.29 (25%) in RPBE. In rev-vdW-DF2, all of them were too strong. RPBE's error is mostly that of NH₃ and two alkanes, which it binds too weakly or not at all. In rev-vdW-DF2, 7 differences between them of over 0.2 eV (0.61 on average) were 25% off, and 100% had the right sign. So rev-vdW-DF2 missed our pass mark (0.2 eV and 25%, with differences under 50% off and 85% right in sign). Trends between faces are barely tested. No measured case had a halogen, a precursor or a large ligand, or was on Mo or a compound."], "members": [{"member": "Al₃Sc(111)", "note": "In DFT 1 of its 5 starts didn't stay whole, and the lowest of those became C* + O*, so this minimum may be a high and short-lived one, whose energy is no guide to how strongly the face binds it.", "rev-vdW-DF2": -1.16, "r²SCAN+rVV10": -1.15, "optB88-vdW": -1.17, "RPBE": -0.79}, {"member": "Al₃Ta(110)", "rev-vdW-DF2": -0.96, "r²SCAN+rVV10": -0.94, "optB88-vdW": -0.9, "RPBE": -0.51}, {"member": "Al₃Ti(110)", "rev-vdW-DF2": -1.27, "r²SCAN+rVV10": -1.29, "optB88-vdW": -1.23, "RPBE": -0.8}, {"member": "C49-TiSi₂(021)", "rev-vdW-DF2": -1.13, "r²SCAN+rVV10": -1.14, "optB88-vdW": -1.09, "RPBE": -0.69}, {"member": "C54-TiSi₂(111)", "rev-vdW-DF2": -1.33, "r²SCAN+rVV10": -1.37, "optB88-vdW": -1.28, "RPBE": -0.9}, {"member": "C54-TiSi₂(131)", "rev-vdW-DF2": -1.86, "r²SCAN+rVV10": -1.93, "optB88-vdW": -1.81, "RPBE": -1.23}, {"member": "Co(0001)", "rev-vdW-DF2": -1.79, "r²SCAN+rVV10": -1.69, "optB88-vdW": -1.71, "RPBE": -1.22}, {"member": "CoAl(110)", "rev-vdW-DF2": -2.3, "r²SCAN+rVV10": -2.53, "optB88-vdW": -2.23, "RPBE": -1.9}, {"member": "CoSi(100)", "rev-vdW-DF2": -2.08, "r²SCAN+rVV10": -2.26, "optB88-vdW": -2.04, "RPBE": -1.72}, {"member": "CoSi₂(110)", "rev-vdW-DF2": -1.72, "r²SCAN+rVV10": -1.85, "optB88-vdW": -1.71, "RPBE": -1.39}, {"member": "CoSi₂(111)", "rev-vdW-DF2": -1.53, "r²SCAN+rVV10": -1.75, "optB88-vdW": -1.45, "RPBE": -1.16}, {"member": "CsCl-type RuSi(110)", "rev-vdW-DF2": -1.77, "r²SCAN+rVV10": -1.87, "optB88-vdW": -1.72, "RPBE": -1.4}, {"member": "D0₂₃-ZrAl₃(110)", "rev-vdW-DF2": -1.08, "r²SCAN+rVV10": -1.06, "optB88-vdW": -1.03, "RPBE": -0.66}, {"member": "HfN(100)", "rev-vdW-DF2": -1.16, "r²SCAN+rVV10": -1.28, "optB88-vdW": -1.21, "RPBE": -0.84}, {"member": "HfSi(210)", "rev-vdW-DF2": -1.43, "r²SCAN+rVV10": -1.51, "optB88-vdW": -1.39, "RPBE": -0.83}, {"member": "Ir(100)", "rev-vdW-DF2": -2.24, "r²SCAN+rVV10": -2.48, "optB88-vdW": -2.2, "RPBE": -1.87}, {"member": "Ir(111)", "rev-vdW-DF2": -2.18, "r²SCAN+rVV10": -2.43, "optB88-vdW": -2.13, "RPBE": -1.8}, {"member": "Ir(211)", "rev-vdW-DF2": -2.45, "r²SCAN+rVV10": -2.71, "optB88-vdW": -2.4, "RPBE": -2.14}, {"member": "IrAl(110)", "rev-vdW-DF2": -2.19, "r²SCAN+rVV10": -2.42, "optB88-vdW": -2.11, "RPBE": -1.85}, {"member": "IrSi(011)", "rev-vdW-DF2": -1.51, "r²SCAN+rVV10": -1.62, "optB88-vdW": -1.44, "RPBE": -1.07}, {"member": "MnP-type RhSi(011)", "rev-vdW-DF2": -1.28, "r²SCAN+rVV10": -1.32, "optB88-vdW": -1.23, "RPBE": -0.81}, {"member": "Mo(110)", "rev-vdW-DF2": -1.97, "r²SCAN+rVV10": -2.17, "optB88-vdW": -1.91, "RPBE": -1.45}, {"member": "Mo(111)", "rev-vdW-DF2": -2.03, "r²SCAN+rVV10": -2.18, "optB88-vdW": -1.92, "RPBE": -1.42}, {"member": "Mo(321)", "rev-vdW-DF2": -2.23, "r²SCAN+rVV10": -2.42, "optB88-vdW": -2.12, "RPBE": -1.59}, {"member": "Mo₃Si(110)", "rev-vdW-DF2": -1.69, "r²SCAN+rVV10": -1.72, "optB88-vdW": -1.66, "RPBE": -1.3}, {"member": "Mo₅Si₃(110)", "rev-vdW-DF2": -1.63, "r²SCAN+rVV10": -1.72, "optB88-vdW": -1.61, "RPBE": -1.22}, {"member": "NbSi₂(10-12)", "rev-vdW-DF2": -1.41, "r²SCAN+rVV10": -1.46, "optB88-vdW": -1.37, "RPBE": -1.02}, {"member": "Ni(111)", "rev-vdW-DF2": -2.01, "r²SCAN+rVV10": -2.03, "optB88-vdW": -1.93, "RPBE": -1.48}, {"member": "NiAl(100)", "rev-vdW-DF2": -1.83, "r²SCAN+rVV10": -2.04, "optB88-vdW": -1.85, "RPBE": -1.1}, {"member": "NiAl(110)", "rev-vdW-DF2": -1.29, "r²SCAN+rVV10": -1.47, "optB88-vdW": -1.23, "RPBE": -0.92}, {"member": "NiSi(010)", "rev-vdW-DF2": -1.24, "r²SCAN+rVV10": -1.35, "optB88-vdW": -1.2, "RPBE": -0.86}, {"member": "NiSi(111)", "rev-vdW-DF2": -1.01, "r²SCAN+rVV10": -1.08, "optB88-vdW": -0.98, "RPBE": -0.68}, {"member": "NiSi₂(111)", "rev-vdW-DF2": -0.26, "r²SCAN+rVV10": -0.31, "optB88-vdW": -0.27, "RPBE": 0.03}, {"member": "Ni₂Al₃(10-11)", "rev-vdW-DF2": -1.4, "r²SCAN+rVV10": -1.64, "optB88-vdW": -1.44, "RPBE": -0.75}, {"member": "Pt(111)", "note": "The site on top of one Pt is only 0.12 eV higher in rev-vdW-DF2 (6% of its binding), so this doesn't settle which site real CO takes.", "rev-vdW-DF2": -1.92, "r²SCAN+rVV10": -2.15, "optB88-vdW": -1.82, "RPBE": -1.41}, {"member": "PtSi(011)", "rev-vdW-DF2": -0.64, "r²SCAN+rVV10": -0.78, "optB88-vdW": -0.61, "RPBE": -0.34}, {"member": "Rh(100)", "rev-vdW-DF2": -2.12, "r²SCAN+rVV10": -2.33, "optB88-vdW": -2.06, "RPBE": -1.66}, {"member": "Rh(111)", "rev-vdW-DF2": -2.1, "r²SCAN+rVV10": -2.3, "optB88-vdW": -2.0, "RPBE": -1.58}, {"member": "Rh(211)", "rev-vdW-DF2": -2.17, "r²SCAN+rVV10": -2.37, "optB88-vdW": -2.11, "RPBE": -1.76}, {"member": "RhAl(110)", "rev-vdW-DF2": -1.88, "r²SCAN+rVV10": -2.06, "optB88-vdW": -1.81, "RPBE": -1.52}, {"member": "Ru(0001)", "rev-vdW-DF2": -2.03, "r²SCAN+rVV10": -2.22, "optB88-vdW": -1.99, "RPBE": -1.65}, {"member": "Ru(10-11)", "rev-vdW-DF2": -2.19, "r²SCAN+rVV10": -2.37, "optB88-vdW": -2.07, "RPBE": -1.63}, {"member": "Ru(10-15)", "rev-vdW-DF2": -2.17, "r²SCAN+rVV10": -2.4, "optB88-vdW": -2.03, "RPBE": -1.42}, {"member": "RuAl(100)", "rev-vdW-DF2": -0.86, "r²SCAN+rVV10": -0.86, "optB88-vdW": -0.88, "RPBE": -0.59}, {"member": "RuAl(110)", "rev-vdW-DF2": -2.26, "r²SCAN+rVV10": -2.42, "optB88-vdW": -2.2, "RPBE": -1.9}, {"member": "ScSi(010)", "rev-vdW-DF2": -1.67, "r²SCAN+rVV10": -1.74, "optB88-vdW": -1.69, "RPBE": -1.16}, {"member": "TaSi₂(10-12)", "rev-vdW-DF2": -1.42, "r²SCAN+rVV10": -1.49, "optB88-vdW": -1.38, "RPBE": -1.03}, {"member": "TiN(100)", "rev-vdW-DF2": -0.85, "r²SCAN+rVV10": -0.94, "optB88-vdW": -0.89, "RPBE": -0.49}, {"member": "Ti₅Si₃(0001)", "note": "It has no spin in r²SCAN+rVV10, which would make the slab a stronger magnet. Its energy includes rev-vdW-DF2's change with spin less the clean slab's, of -0.01 eV. It had the program's warning on its electronic state: unconfirmed state.", "rev-vdW-DF2": -2.62, "r²SCAN+rVV10": -2.76, "optB88-vdW": -2.53, "RPBE": -1.8}, {"member": "W(110)", "rev-vdW-DF2": -2.05, "r²SCAN+rVV10": -2.33, "optB88-vdW": -1.95, "RPBE": -1.52}, {"member": "ZrSi₂(021)", "rev-vdW-DF2": -1.13, "r²SCAN+rVV10": -1.13, "optB88-vdW": -1.12, "RPBE": -0.7}, {"member": "hexagonal MoSi₂(10-11)", "rev-vdW-DF2": -1.39, "r²SCAN+rVV10": -1.45, "optB88-vdW": -1.34, "RPBE": -0.96}, {"member": "tetragonal MoSi₂(110)", "rev-vdW-DF2": -2.03, "r²SCAN+rVV10": -2.08, "optB88-vdW": -1.99, "RPBE": -1.62}, {"member": "tetragonal MoSi₂(112)", "rev-vdW-DF2": -0.76, "r²SCAN+rVV10": -0.72, "optB88-vdW": -0.73, "RPBE": -0.32}, {"member": "tetragonal WSi₂(112)", "rev-vdW-DF2": -0.85, "r²SCAN+rVV10": -0.83, "optB88-vdW": -0.82, "RPBE": -0.4}, {"member": "β-Mo₂N(001)", "rev-vdW-DF2": -2.04, "r²SCAN+rVV10": -2.15, "optB88-vdW": -1.93, "RPBE": -1.38}, {"member": "γ-TiAl(110)", "rev-vdW-DF2": -1.6, "r²SCAN+rVV10": -1.69, "optB88-vdW": -1.58, "RPBE": -0.9}, {"member": "δ-Ni₂Si(100)", "rev-vdW-DF2": -1.84, "r²SCAN+rVV10": -2.01, "optB88-vdW": -1.78, "RPBE": -1.5}, {"member": "ε-TaN(10-11)", "rev-vdW-DF2": -1.96, "r²SCAN+rVV10": -2.15, "optB88-vdW": -1.94, "RPBE": -1.22}, {"member": "η₂-CuAl(001)", "rev-vdW-DF2": -0.77, "r²SCAN+rVV10": -0.79, "optB88-vdW": -0.8, "RPBE": -0.46}, {"member": "θ-CuAl₂(001)", "rev-vdW-DF2": -0.82, "r²SCAN+rVV10": -0.8, "optB88-vdW": -0.87, "RPBE": -0.22}, {"member": "θ-CuAl₂(101)", "rev-vdW-DF2": -0.7, "r²SCAN+rVV10": -0.74, "optB88-vdW": -0.67, "RPBE": -0.06}], "agreement": {"margin": 0.05, "all methods but RPBE": {"on_each_member's_sign": {"agree": 62, "disagree": 0}, "on_each_pair's_order": {"agree": 1702, "disagree": 11, "too_close_to_tell": 178}}, "all methods": {"on_each_member's_sign": {"agree": 61, "disagree": 0, "too_close_to_tell": 1}, "on_each_pair's_order": {"agree": 1610, "disagree": 87, "too_close_to_tell": 194}}, "r²SCAN+rVV10 against rev-vdW-DF2": {"on_each_member's_sign": {"agree": 62, "disagree": 0}, "on_each_pair's_order": {"agree": 1725, "disagree": 8, "too_close_to_tell": 158}, "mean_difference": -0.113, "mean_absolute_difference_as_percent_of_the_mean_size": 7.5, "mean_absolute_difference_in_changes_between_members_as_percent_of_their_mean_size": 17.3}, "optB88-vdW against rev-vdW-DF2": {"on_each_member's_sign": {"agree": 62, "disagree": 0}, "on_each_pair's_order": {"agree": 1748, "disagree": 0, "too_close_to_tell": 143}, "mean_difference": 0.0435, "mean_absolute_difference_as_percent_of_the_mean_size": 3.3, "mean_absolute_difference_in_changes_between_members_as_percent_of_their_mean_size": 7.7}, "RPBE against rev-vdW-DF2": {"on_each_member's_sign": {"agree": 61, "disagree": 0, "too_close_to_tell": 1}, "on_each_pair's_order": {"agree": 1659, "disagree": 58, "too_close_to_tell": 174}, "mean_difference": 0.463, "mean_absolute_difference_as_percent_of_the_mean_size": 28.9, "mean_absolute_difference_in_changes_between_members_as_percent_of_their_mean_size": 23.6}}}]}